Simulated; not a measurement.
{"formula": "BaSb2B2O7", "space_group": "R32", "property": "point defect", "of": {"defect": "La on Ba's site"}, "method": {"name": "HSE06 supercell at one k-point, with the atoms held where r²SCAN left them after a search in PBEsol, and corrected for its size", "program": "VASP 6.6.1, with our DFT code for the band gap and the permittivities, and pydefect 0.10.1 for the correction"}, "notes": ["Charges from +1 to −1 were calculated, in a supercell of 72 atoms whose images lie 10.2 Å apart. There, at one mean-value k-point, away from Γ, VASP relaxed ten defect structures with PBEsol, and then, with r²SCAN, the best at each charge that the defect held. A relaxation stops, often at its first step in the second functional, once it is predicted to gain under 4 meV more in the first or 8 meV in the second, and that gain is counted. One that runs out of steps may have up to 50 meV left. The size correction (after Kumagai and Oba) uses a static permittivity of 12.1 to 14.1 by axis.", "Only the nearest neighbours are listed, so longer bonds may be left out.", "The remaining notes are on the crystal's structure and ground state.", "The gap in r²SCAN is typically 20 to 30% too narrow, by our tests."], "caution": "Some of these results are doubtful; see the notes after them.", "structure": {"cell": {"a": 5.102, "c": 22.035}, "sites": [["Ba", "3a", 0, 0, 0], ["Sb", "6c", 0, 0, 0.209], ["B", "6c", 0, 0, 0.4337], ["O", "3b", 0, 0, 0.5], ["O", "18f", 0.0282, 0.5672, 0.0749]], "relaxed_in": "r²SCAN", "starting_structure": "a calculated one, made by putting other elements into a structure from the Materials Project or the Crystallography Open Database and relaxing it with the learned potential PET-OMat"}, "values": {"host_band_gap_eV": 3.59, "stable_charges": null, "transition_levels": [{"charges": "+1/0", "above_valence_band_eV": null, "below_conduction_band_eV": null}]}, "ground_state": {"method": "r²SCAN", "program": "our DFT code", "energy_above_hull_meV_per_atom": 8, "magnetic_order": "none"}, "notes_on_the_results": {"notes": ["VASP then ran HSE06 on two of the defect's structures and on the perfect cell, with the atoms held. Those are the states that were stable in r²SCAN or might become so, with any other spin that lay lowest in PBEsol but that neither of the two could hold, and the hybrid hasn't tested any other charge. The valence-band top is the perfect cell's highest level, moved by r²SCAN's step from its k-point to the true top, and the gap of 3.6 eV is HSE06's by our DFT code. These values leave out spin–orbit coupling, which hardly changes the ground state's gap.", "The study in r²SCAN has these doubts. At a charge of 0 the electron settles on La, whose empty 4f levels r²SCAN puts too low, so that charge's energy and levels aren't settled. The hybrid ran only on its structures, so a level beside a charge of 0 isn't settled here either.", "As the Fermi level rises through the gap, the defect's charge seems to go from +1 to 0. (+1/0) isn't settled: at a charge of 0, the study in r²SCAN, with self-interaction taken out, traps its electron, and the hybrid binds it less than that study does, and by under 0.6 eV if at all, on a structure from that study. It isn't known whether the defect can turn negative.", "Counting from the valence-band top, the study from r²SCAN's energies, in the same gap, has (+1/0) at 2.93 eV. That study's energy at a charge of 0 isn't plain r²SCAN's, whose self-interaction tends to spread a carrier. The trapped electron's energy is taken from its orbital, as calculated in the same structure without that carrier. Not all of that study's levels are settled.", "At a charge of +1, it has 12 O at 2.60 to 3.36 Å, where Ba had 12 O at 2.82 to 3.27 Å.", "In HSE06 some of the charge is in a band at a charge of 0, so that state is left out.", "With self-interaction taken out, the study in r²SCAN traps an electron 0.65 eV from the conduction-band bottom, at a charge of 0. Methods can differ by half an eV or more on such a carrier, even on one structure.", "Where La has a partly filled d or f shell, its levels are less sure, since its structures and spins come from semilocal functionals, and a hybrid too can misplace such a shell. At a charge of −1 the extra electrons spread widely from each of the search's usual starting structures that settled in PBEsol, whose conduction band lies too low. So four distorted starting structures were relaxed again at a k-point where that band lies 0.32 eV higher. None gave a settled structure with those electrons localised in the gap. A DX centre isn't ruled out.", "These further numbers aren't settled. A state at a charge of 0 isn't counted, since some of the charge is in a band. If it is counted, then by HSE06's own states, at +1 and 0, (+1/0) lies 0.32 eV inside the conduction band. The energy of so spread an electron depends on the cell. At its one k-point, the perfect crystal's lowest empty level lies 0.14 eV above the conduction-band bottom, and the electron gains up to 0.13 eV by exchange with itself.", "No starting structure put a second electron into the first one's distortion, so a state with two may lie lower than any here, which would deepen its level or add one.", "HSE06 often makes so wide a gap too narrow, by a few tenths of an eV or, in the widest, by over 2 eV, so levels may lie further from one edge or both than is given, and one just inside the true gap may be missed."], "on_the_method": {"known_error": "Twenty donors' levels were 0.13 eV from measured ones on average, but the eight deeper than 0.1 eV were 0.3 off and the worst 1.2."}}, "run_times": {"this_property": ["Our DFT code, r²SCAN single point (12 atoms, 64 k-points): 6 s on 4 vCPUs (AMD EPYC).", "Our DFT code, HSE06 single point with band energies (12 atoms, 64 k-points, bands at 4 k-points): 79 s on 16 vCPUs (Intel Xeon).", "Our DFT code, r²SCAN single point with band energies (12 atoms, 108 k-points, bands at 4 k-points): 10 s on 4 vCPUs (Intel Xeon).", "Our DFT code, r²SCAN DFPT Γ-point phonons, permittivity and Born charges with their ground state (12 atoms, 64 k-points, further k-points of its own for the field's response): 96 s on 4 vCPUs (Intel Xeon Platinum 8175M).", "Our DFT code, r²SCAN DFPT Γ-point phonons with their ground state (12 atoms, 196 k-points): 26 s on 16 vCPUs (Intel Xeon).", "pydefect, finite-size charge corrections, 13 runs: 2 to 3 s each on 4 vCPUs, summing to 28 s.", "Its runs, timed or not, include those on the perfect crystal, and the semilocal search for the defect's structures."]}}